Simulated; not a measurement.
{"formula": "FePt6In", "space_group": "P4/mmm", "property": "relaxed structure and formation energy", "method": {"name": "r²SCAN", "program": "our DFT code", "known_error": "On magnetic metals in our tests, it missed measured formation enthalpies by 0.08 eV per atom and volumes by 2% on average. Its competing phases and elements may have used any of our builds. Put on one zero, their energies agreed within 0.13 meV per atom in nine of ten, but about one magnetic run in fifty ended in another state."}, "notes": ["A learned potential took the relaxation's first steps, and DFT finished it. No distortion of lower symmetry was looked for, except any that an order of spins or orbitals brings, so the crystal may be unstable against one.", "The values with spin–orbit coupling rest on a further run, with no atom moved and the spins started along c. All the others leave it out. In our tests on six compounds, our DFT code and VASP differed by 0.01 eV per atom on average in the coupling's effect on the formation energy.", "The hull is built from a list of measured and predicted phases of these elements, in the same method. Most of those were relaxed by a learned potential and then loosely by DFT, which in a few left the potential's cell as it was.", "In our tests the cohesive energies of 22 transition metals missed by 0.4 eV per atom on average, and a compound carries its elements' errors in proportion.", "The states at the Fermi level are averaged over about 0.1 eV.", "A label such as Pt1 counts that element's sites, in the structure's order.", "Our list of phases has no other structure of this formula, so none was compared.", "r²SCAN puts the magnetic metals Cr, Fe and Co too low in energy beside many of their compounds, so one that has been made can seem unstable, most of all where that element is among its competing phases. In our tests, the formation energies of CoSb, Co₂P, Zr₂Co, HfCo₂, FeGe, FeSi and Cr₃Si lay about 0.1 to 0.2 eV per atom above measured ones, but those of Pt's alloys with Cr or Fe (CrPt₃, FePt, FePt₃ and Fe₃Pt) lay about as far below.", "r²SCAN can give a metal moments that are too large, or that the real one lacks, and can choose the wrong order."], "caution": "Some of these results are doubtful; see the notes after them.", "structure": {"cell": {"a": 3.945, "c": 7.928}, "sites": [["Fe", "1a", 0, 0, 0], ["Pt", "1c", 0.5, 0.5, 0], ["Pt", "1d", 0.5, 0.5, 0.5], ["Pt", "4i", 0, 0.5, 0.2385], ["In", "1b", 0, 0, 0.5]], "relaxed_in": "r²SCAN", "before_relaxation": {"source": "a calculated one from the Alexandria database", "space_group": "P4/mmm", "cell": {"a": 3.985, "c": 7.966}, "sites": [["Fe", "1a", 0, 0, 0], ["Pt", "1c", 0.5, 0.5, 0], ["Pt", "1d", 0.5, 0.5, 0.5], ["Pt", "4i", 0, 0.5, 0.237], ["In", "1b", 0, 0, 0.5]]}}, "values": {"formation_energy_eV_per_atom": -0.367, "energy_above_hull_meV_per_atom": 0, "cohesive_energy_eV_per_atom": 5.51, "band_gap_eV": 0.0, "states_at_fermi_level_per_eV_per_atom": 0.7, "unenhanced_sommerfeld_coefficient_mJ_per_K2_per_mol_of_atoms": 1.66, "density_g_per_cm3": 18.05, "volume_Å3_per_atom": 15.42, "magnetic_order": "antiferromagnetic", "kind_of_order_is_decided_in_this_method": false, "net_moment_μB_per_formula_unit": 0.0, "formation_energy_with_spin_orbit_eV_per_atom": -0.34, "band_gap_with_spin_orbit_eV": 0.0, "states_at_fermi_level_with_spin_orbit_per_eV_per_atom": 0.73, "dimensions_of_bonding": 3, "is_polar": false, "nearest_neighbours_Å": {"Fe–Pt": 2.73, "Pt–Pt": 2.73, "Pt–In": 2.79}, "neighbours": {"Fe": "12 Pt (8 at 2.73 and 4 at 2.79 Å) [cuboctahedron]", "Pt1": "8 Pt at 2.73 Å and 4 Fe at 2.79 Å [cuboctahedron]", "Pt2": "4 In at 2.79 Å and 8 Pt at 2.86 Å [cuboctahedron]", "Pt3": "2 Fe at 2.73 Å, 8 Pt (2 at 2.73, 4 at 2.79 and 2 at 2.86 Å) and 2 In at 2.86 Å [cuboctahedron]", "In": "12 Pt (4 at 2.79 and 8 at 2.86 Å) [cuboctahedron]"}, "shortest_distances_of_other_pairs_Å": {"Fe–Fe": 3.95, "In–In": 3.95, "Fe–In": 3.96}, "lowest_mixture_of_other_formulas": [{"formula": "FePt3", "space_group": "Pm-3m", "share_of_atoms": 0.5, "formation_energy_eV_per_atom": -0.297, "structure_is_from": "the Materials Project"}, {"formula": "Pt3In", "space_group": "Pm-3m", "share_of_atoms": 0.5, "formation_energy_eV_per_atom": -0.433, "structure_is_from": "the Materials Project"}], "energy_above_that_mixture_meV_per_atom": -2}, "notes_on_the_results": {"notes": ["The formation energy is relative to ferromagnetic bcc Fe, fcc Pt and tetragonal In.", "The magnetic order is undecided, since the lowest states are too close to rank with confidence."]}, "run_times": {"relaxation_and_ground_state": ["The learned potential PET-OMat, first guess at the structure, which DFT may not use (8 atoms): 8 s on 4 vCPUs (AMD EPYC).", "Our DFT code, r²SCAN single point, 10 runs: from 9 s (8 atoms, 64 k-points, spin-polarised) to 34 s (8 atoms, 800 k-points, spin-polarised) on 4 vCPUs (AMD EPYC), summing to 3.4 min.", "Our DFT code, r²SCAN single point, 6 runs (16 atoms, spin-polarised): from 10 s (196 k-points, light settings) to 30 s (400 k-points) on 16 vCPUs (AMD EPYC), summing to 98 s.", "Our DFT code, r²SCAN relaxation, 3 runs (spin-polarised): from 12 s (8 atoms, 294 k-points, 5 steps) to 37 s (16 atoms, 400 k-points, 4 steps) on 16 vCPUs (AMD EPYC), summing to 72 s.", "Our DFT code, r²SCAN single point with band energies (16 atoms, 400 k-points, bands at 160 k-points, spin-polarised): 50 s on 16 vCPUs (AMD EPYC).", "Our DFT code, r²SCAN single point with density of states (16 atoms, 72 k-points, 576-point k-mesh for the density of states, spin-polarised): 26 s on 16 vCPUs (AMD EPYC).", "Our DFT code, r²SCAN+SOC single point with density of states (16 atoms, 72 k-points, 576-point k-mesh for the density of states): 79 s on 16 vCPUs (AMD EPYC).", "Together these used 1.7 vCPU-hours."]}}